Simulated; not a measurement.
{"formula": "CaGa2As2O7", "space_group": "R32", "property": "large polarons", "method": {"name": "r²SCAN, by Fröhlich's model and Feynman's solution of it, from the band masses, the Born charges and the vibrations at Γ", "program": "dft", "known_error": "In our tests on six simple semiconductors and halides, the electrons' coupling lay within 20% of the value that follows from measurements in five (listed by Devreese, arXiv:cond-mat/0004497) and was half of it in CuCl (whose measured phonon we took from memory), and holes, edges of d or f bands and compounds of Pb, Bi or Po weren't tested."}, "notes": ["Spin–orbit coupling is left out. Where an edge is made of the levels of As, other than s levels, it can change that carrier's mass severalfold, and the other values change with the mass.", "Masses are in electron masses, at the polar phonons' energy from each band edge, and α is the Fröhlich coupling. The model leaves out short-range forces, which can trap a carrier whatever its α.", "Here k is in the reciprocal vectors of the cell that is given.", "The remaining notes are on the crystal's structure and ground state.", "The gap in r²SCAN is typically 20 to 30% too narrow, by our tests."], "caution": "Some of these results are doubtful; see the notes after them.", "values": {"electron_frohlich_coupling": 5.36, "electron_polaron_binding_meV": 276, "electron_polaron_mass_m_e": null, "hole_frohlich_coupling": null, "hole_polaron_binding_meV": null, "hole_polaron_mass_m_e": null, "mean_longitudinal_polar_phonon_meV": 47}, "structure": {"cell": {"a": 5.174, "c": 23.58}, "sites": [["Ca", "3a", 0, 0, 0], ["Ga", "6c", 0, 0, 0.425], ["As", "6c", 0, 0, 0.2317], ["O", "3b", 0, 0, 0.5], ["O", "18f", 0.0264, 0.3103, 0.2704]], "relaxed_in": "r²SCAN", "starting_structure": "a calculated one from the Open Quantum Materials Database"}, "ground_state": {"method": "r²SCAN", "program": "dft", "energy_above_hull_meV_per_atom": 21, "magnetic_order": "none"}, "notes_on_the_results": {"notes": ["ε∞ is 3.18 and ε₀ is 9.49, and 1/ε∞ − 1/ε₀, as a mean over directions, is 0.205. The longitudinal polar modes that screen most lie between 11 and 92 meV. One mean stands for them only roughly.", "Electrons, at a point near k = (0.33, 0.33, 0): the conductivity mass is 1.6, and α uses ⟨√m⟩² = 2.2. Summed over the polar modes, α is 5.36, and with a mean phonon of 47 meV the length √(ħ/2mω) is 6.1 Å. The polaron is bound by 276 meV, and its mass is 37. With the band's anisotropy, the coupling is taken to add to the polaron's mass as α = 7.59 would in a round band. By direction and band, the masses run from about 0.98 to 33 or more, so one mass stands for them only roughly. The polaron's mass counts as no value, since at so strong a coupling it rises steeply with any error in α, and the carrier may trap itself.", "Holes, at the zone-boundary point k = (0.5, 0, 0.5): the conductivity mass is 3.3, and α uses ⟨√m⟩² = 3.6. Summed over the polar modes, α is 7.20, and with a mean phonon of 47 meV the length √(ħ/2mω) is 4.8 Å. The polaron is bound by 392 meV, and its mass is 97. With the band's anisotropy, the coupling is taken to add to the polaron's mass as α = 7.92 would in a round band. By direction and band, the masses run from about 1.8 to 5.8 or more, so one mass stands for them only roughly. The polaron's binding and mass are unsure, since so strongly coupled a carrier may well trap itself and hop, which a large polaron's model doesn't describe. None of these numbers for the holes counts as a value, since in r²SCAN another valley at Γ, or a flat stretch of the band, lies within 0.05 eV of their edge, and the model leaves that out."]}, "run_times": {"this_property": ["r²SCAN DFPT Γ-point phonons, permittivity and Born charges with their ground state (12 atoms, 49 k-points, further k-points of its own for the field's response): 18 s on 16 vCPUs (AMD EPYC).", "r²SCAN single point with band energies (12 atoms, 49 k-points, bands at 197 k-points): 16 s on 16 vCPUs (AMD EPYC).", "r²SCAN single point with band energies, 4 runs (12 atoms, 49 k-points): from 5 s (bands at 3 k-points) to 17 s (bands at 98 k-points) on 4 vCPUs, summing to 35 s.", "Together these used 11 vCPU-minutes."]}}